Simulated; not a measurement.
{"formula": "Bi3AlO6", "space_group": "Cmc2_1", "property": "orbital make-up of the electronic states", "method": {"name": "r²SCAN, with Löwdin's projections of the states", "program": "our DFT code", "known_error": "In our tests on 61 crystals, our DFT code and VASP agreed within 0.05 eV on a centre and 1 point on a share nine times in ten, but another choice of orbitals often changes a share by 10 to 60% of itself, and typically moves a centre by 0.1 eV, or by 0.3 for an early metal's d and 0.7 for a metal's p."}, "notes": ["Our DFT code projects the states on free atoms' orbitals, made orthogonal by Löwdin's method, and our own script averages over energy, so counts and shares are approximate.", "A shell's centre is the mean energy of the middle 80% of its filled states, over all its element's atoms, and its marks are the means around their 10% and 90% points. Its count includes its share of the bonds, so a formally empty shell has one too.", "What a shell has below the lowest energy that is counted, as in the 2s bands of N, O and F, is left out, so its count can be short.", "Energies are from the valence-band top, and states are counted down to −12 eV, or −17 for Bi 6s. A shell may have gaps between its marks, so its centre is a mean and needn't be a level. Weight in a distant band can pull a mark far out, and the centre too.", "The shares of the highest filled and the lowest empty state are means over any states that are degenerate with them. Those within 0.3 eV can differ, since a flatter band nearby can outweigh that state.", "The rest of the states lies in shells that aren't named, such as most elements' outer s, or in no orbital, as between the atoms.", "These states are calculated without spin–orbit coupling, which would split Bi 6p.", "The remaining notes are on the crystal's structure and ground state.", "With spin–orbit coupling a gap in r²SCAN is usually too narrow, so it needn't be nearer the real one than the gap without."], "structure": {"cell": {"a": 9.379, "b": 11.699, "c": 5.453}, "sites": [["Bi", "4a", 0, 0.1037, 0], ["Bi", "8b", 0.1919, 0.3851, -0.0128], ["Al", "4a", 0, 0.3031, 0.5456], ["O", "4a", 0, 0.2757, 0.2301], ["O", "4a", 0, 0.4387, 0.6906], ["O", "8b", 0.1574, 0.246, 0.6874], ["O", "8b", 0.1538, 0.028, 0.2507]], "relaxed_in": "r²SCAN", "starting_structure": "a calculated one from the Alexandria database"}, "values": {"filled_shells": {"Bi 6s": {"electrons_per_atom": 1.8, "centre_eV": -8.1, "lower_mark_eV": -10.1, "upper_mark_eV": -0.5}, "Bi 6p": {"electrons_per_atom": 1.3, "centre_eV": -3.69, "lower_mark_eV": -5.0, "upper_mark_eV": -1.6}, "Al 3p": {"electrons_per_atom": 0.7, "centre_eV": -3.64, "lower_mark_eV": -7.1, "upper_mark_eV": -1.6}, "O 2p": {"electrons_per_atom": 5.1, "centre_eV": -2.56, "lower_mark_eV": -5.2, "upper_mark_eV": -0.6}}, "shares_within_0.3_eV_of_the_valence_band_top_percent": {"O 2p": 75, "Bi 6s": 17, "Bi 6p": 4, "Al 3p": 1, "the rest": 2}, "shares_within_0.3_eV_of_the_conduction_band_bottom_percent": {"Bi 6p": 67, "O 2p": 11, "Al 3p": 2, "Bi 6s": 2, "the rest": 18}, "shares_of_the_highest_filled_state_percent": {"O 2p": 76, "Bi 6s": 17, "Bi 6p": 4, "the rest": 2}, "shares_of_the_lowest_empty_state_percent": {"Bi 6p": 67, "O 2p": 8, "Bi 6s": 2, "Al 3p": 2, "the rest": 20}}, "ground_state": {"method": "r²SCAN", "program": "our DFT code", "energy_above_hull_meV_per_atom": 85, "magnetic_order": "none"}, "notes_on_the_results": {"notes": ["The remaining notes are on the crystal's structure and ground state.", "Without spin–orbit coupling, a wide gap in r²SCAN of an oxide of Bi is typically within about 10% of the measured edge of absorption."]}, "run_times": {"this_property": ["Our DFT code, r²SCAN single point with density of states (20 atoms, 80 k-points, 640-point k-mesh for the density of states): 46 s on 16 vCPUs (AMD EPYC)."]}}